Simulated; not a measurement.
{"formula": "MgHgSe2", "space_group": "Pmn2_1", "property": "phonon spectrum", "method": {"name": "harmonic phonons by finite displacements in r²SCAN+rVV10", "program": "The DFT code for the forces and phonopy 4.13 for the dynamical matrices, with our own scripts for the force constants, their interpolation and the sums", "known_error": "In our tests of r²SCAN on insulators without moments, the highest optical frequency at Γ, without any longitudinal shift, was typically 1.3% from the measured one (91 crystals) and the entropy at 298 K 1.2% (62), with nine in ten within about 6 and 4%, but one soft polar mode was 30% too low. Those tests had phonopy's usual interpolation, and not this one, which hasn't been tested against measurement. It's least sure for the softest sound waves, which it can make too stiff or too soft, and so for the displacements, above all in layers, chains or molecules."}, "notes": ["The force constants are from frozen waves at 12 distinct wavevectors, on a superlattice that is at least 12 Å across.", "The LO–TO splitting is from Born charges and ε∞ found by perturbation theory with r²SCAN.", "The optical frequencies at Γ are without the shift of the longitudinal modes.", "The sums over the modes are given whether or not the crystal survives to each temperature, and leave out anharmonicity and thermal expansion.", "An instability between the calculated wavevectors could be missed, as could a weak one to a uniform strain.", "The Debye temperature is that of a Debye spectrum with the same mean frequency, and can lie far from the usual one, which rests on the sound waves.", "Wavevectors q are in the reciprocal axes of the conventional cell.", "The values leave out spin–orbit coupling.", "The remaining notes are on the crystal's structure and ground state.", "Without spin–orbit coupling, a narrow gap in r²SCAN+rVV10 of a compound of Sb, Te, Hg or Tl can be too wide as well as too narrow."], "values": {"has_imaginary_modes": false, "highest_frequency_cm-1": 315, "optical_frequencies_at_gamma_cm-1": [18, 25, 35, 50, 64, 65, 100, 125, 137, 153, 159, 161, 162, 163, 172, 270, 277, 279, 284, 288, 299], "highest_longitudinal_frequency_at_gamma_cm-1": 315, "frequencies_at_zone_boundary_cm-1": {"q = (0, 1/2, 0)": [16, 18, 24, 34, 37, 42, 55, 64, 75, 88, 134, 137, 144, 159, 162, 164, 171, 173, 271, 279, 284, 290, 291, 310], "q = (1/2, 0, 0)": [18, 18, 26, 26, 48, 48, 84, 84, 115, 115, 146, 146, 164, 164, 172, 172, 174, 174, 271, 271, 281, 281, 295, 295], "q = (0, 0, 1/2)": [20, 20, 24, 24, 42, 42, 56, 56, 93, 93, 133, 133, 148, 148, 158, 158, 176, 176, 275, 275, 281, 281, 305, 305], "q = (1/2, 0, 1/2)": [20, 20, 26, 26, 52, 52, 73, 73, 116, 116, 153, 153, 164, 164, 165, 165, 179, 179, 272, 272, 278, 278, 293, 293], "q = (0, 1/2, 1/2)": [20, 20, 29, 29, 49, 49, 56, 56, 96, 96, 133, 133, 148, 148, 158, 158, 174, 174, 279, 279, 281, 281, 299, 299], "q = (1/2, 1/2, 0)": [22, 22, 29, 29, 55, 55, 85, 85, 117, 117, 147, 147, 164, 164, 170, 170, 173, 173, 272, 272, 278, 278, 296, 296], "q = (1/2, 1/2, 1/2)": [22, 22, 34, 34, 55, 55, 80, 80, 115, 115, 151, 151, 161, 161, 169, 169, 178, 178, 272, 272, 279, 279, 290, 290]}, "dispersion_cm-1": {"(ζ, 0, 0)": {"ζ = 0": [0, 0, 0, 18, 25, 39, 50, 64, 65, 100, 125, 153, 159, 159, 161, 162, 163, 172, 270, 277, 279, 288, 299, 306], "ζ = 1/8*": [11, 18, 23, 25, 30, 48, 55, 64, 75, 103, 126, 153, 160, 161, 162, 163, 164, 171, 270, 274, 283, 286, 295, 307], "ζ = 1/4": [19, 21, 26, 29, 44, 45, 69, 84, 85, 114, 133, 151, 160, 163, 164, 167, 168, 172, 270, 273, 282, 284, 289, 307], "ζ = 3/8*": [19, 20, 26, 27, 45, 49, 77, 87, 104, 119, 142, 148, 160, 165, 168, 170, 172, 175, 271, 272, 281, 281, 291, 302], "ζ = 1/2": [18, 18, 26, 26, 48, 48, 84, 84, 115, 115, 146, 146, 164, 164, 172, 172, 174, 174, 271, 271, 281, 281, 295, 295]}, "(0, ζ, 0)": {"ζ = 0": [0, 0, 0, 18, 25, 35, 51, 64, 65, 105, 125, 137, 159, 161, 161, 163, 167, 172, 270, 279, 284, 288, 298, 310], "ζ = 1/8*": [6, 10, 17, 18, 27, 35, 51, 65, 65, 103, 126, 137, 157, 159, 161, 165, 168, 172, 270, 279, 284, 288, 297, 310], "ζ = 1/4*": [11, 18, 18, 30, 33, 34, 50, 64, 68, 98, 129, 137, 151, 159, 161, 165, 170, 172, 271, 279, 284, 288, 295, 310], "ζ = 3/8*": [14, 18, 23, 34, 35, 41, 52, 64, 72, 92, 132, 137, 146, 159, 161, 165, 171, 173, 271, 279, 284, 289, 293, 310], "ζ = 1/2": [16, 18, 24, 34, 37, 42, 55, 64, 75, 88, 134, 137, 144, 159, 162, 164, 171, 173, 271, 279, 284, 290, 291, 310]}, "(0, 0, ζ)": {"ζ = 0": [0, 0, 0, 18, 27, 35, 50, 65, 69, 100, 126, 137, 153, 159, 161, 162, 172, 177, 271, 277, 279, 284, 299, 315], "ζ = 1/8*": [8, 9, 19, 21, 29, 37, 47, 65, 68, 101, 128, 138, 148, 158, 160, 164, 173, 177, 271, 277, 279, 284, 299, 315], "ζ = 1/4*": [14, 18, 20, 26, 42, 42, 42, 64, 67, 104, 132, 140, 140, 156, 158, 163, 175, 177, 272, 277, 279, 283, 300, 312], "ζ = 3/8*": [17, 21, 23, 25, 39, 45, 50, 61, 78, 103, 133, 134, 144, 152, 157, 161, 176, 177, 274, 276, 280, 282, 302, 309], "ζ = 1/2": [20, 20, 24, 24, 42, 42, 56, 56, 93, 93, 133, 133, 148, 148, 158, 158, 176, 176, 275, 275, 281, 281, 305, 305]}}, "density_of_states": {"bin_width_cm-1": 20, "percent_of_modes": [2, 15, 9, 6, 4, 6, 4, 10, 19, 0, 0, 0, 0, 11, 11, 2]}, "mean_frequency_cm-1": 147, "mean_frequency_by_element_cm-1": {"Mg": 247, "Hg": 58, "Se": 141}, "debye_temperature_of_the_mean_frequency_K": 282, "widest_gap_cm-1": 91, "branch_groups": [{"branches": 18, "range_cm-1": [0, 179], "kinetic_energy_percent": {"Se": 60, "Hg": 33}}, {"branches": 6, "range_cm-1": [270, 315], "kinetic_energy_percent": {"Mg": 81, "Se": 19}}], "zero_point_energy_meV_per_atom": 27.3, "vibrational_free_energy_meV_per_atom": {"50 K": 25, "100 K": 18, "200 K": -9, "298 K": -47, "600 K": -207, "1000 K": -478}, "vibrational_entropy_J_per_K_mol_atoms": {"50 K": 9.3, "100 K": 18.7, "200 K": 32.5, "298 K": 41.6, "600 K": 58.5, "1000 K": 71.2}, "isochoric_heat_capacity_J_per_K_mol_atoms": {"50 K": 10.3, "100 K": 17.0, "200 K": 22.1, "298 K": 23.6, "600 K": 24.6, "1000 K": 24.8}, "isochoric_specific_heat_at_298_K_J_per_g_K": 0.246, "mean_on_site_force_constant_N_per_m": {"Mg": 97, "Hg": 69, "Se": 112}, "rms_displacement_along_one_axis_at_298_K_Å": {"Mg": 0.136, "Hg": 0.199, "Se": 0.139}, "rms_displacement_along_one_axis_at_0_K_Å": {"Mg": 0.062, "Hg": 0.049, "Se": 0.047}, "rms_displacement_by_axis_at_298_K_Å": {"Mg": {"a": 0.133, "b": 0.139, "c": 0.137}, "Hg": {"a": 0.202, "b": 0.192, "c": 0.202}, "Se": {"a": 0.139, "b": 0.137, "c": 0.14}}}, "structure": {"cell": {"a": 4.28, "b": 8.49, "c": 6.04}, "sites": [["Mg", "2a", 0, 0.1226, 0], ["Hg", "2a", 0, 0.6329, 0.0058], ["Se", "2a", 0, 0.3696, 0.2439], ["Se", "2a", 0, 0.8865, 0.266]], "relaxed_in": "r²SCAN+rVV10", "starting_structure": "a calculated one from the Alexandria database"}, "ground_state": {"method": "r²SCAN+rVV10", "program": "dft", "energy_above_hull_meV_per_atom": 35, "magnetic_order": "none"}, "notes_on_the_results": {"notes": ["For the interpolation, each force constant, apart from the dipoles' part, which is summed by Ewald's method, is shared among its pair's periodic images, with weights that fall as the seventh power of their distance, and the shares are then adjusted to meet Born and Huang's conditions of rotational invariance and zero stress. That leaves the modes at the superlattice's own wavevectors as they were calculated.", "The zone's boundary is listed only where a wave doubles the cell. The softest mode there has 77% of its kinetic energy on Hg and 23% on Se, and moves the atoms mostly along a. Hg moves furthest.", "The dispersion's lines are in the reciprocal axes of the conventional cell, and run from Γ up to the wave that doubles the primitive cell. A point with * is interpolated, which is least sure for the lowest branches, and can make a real mode imaginary, or an imaginary one real. At ζ = 0 the longitudinal modes have their shift for that direction."]}, "run_times": {"this_property": ["r²SCAN+rVV10 single point (8 atoms, 256 k-points): 39 s on 4 vCPUs (AMD EPYC).", "r²SCAN+rVV10 single point, 71 runs: from 16 s (8 atoms, 256 k-points) to 1.7 min (32 atoms, 64 k-points) on 16 vCPUs (AMD EPYC), summing to 47 min.", "r²SCAN+rVV10 single point, 19 runs (32 atoms): from 48 s to 3.4 min (both of those: 64 k-points) on 16 vCPUs, summing to 32 min.", "r²SCAN DFPT permittivity and Born charges with their ground state (8 atoms, 108 k-points, 256-point k-mesh for the density and further k-points of its own for the field's response): 4.6 min on 4 vCPUs (Intel Xeon Platinum 8488C).", "phonopy, phonon spectrum and thermal properties from given force constants (8 atoms): 2 s on 4 vCPUs (Intel Xeon).", "phonopy, phonon spectrum and thermal properties from given force constants (8 atoms): 6 s on 1 vCPU (Intel Xeon).", "phonopy, phonon density of states from given force constants (8 atoms): 1 s on 1 vCPU (Intel Xeon).", "phonopy, phonon dispersion from given force constants (8 atoms): 1 s on 1 vCPU (Intel Xeon).", "Together these used 22 vCPU-hours."]}}